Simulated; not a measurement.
{"material": "amorphous SiO₂/largely crystalline HfO₂ with an oxide layer of Hg, at 3.6×10¹⁴ cations/cm²", "family": "thinner and thicker dipole layers between amorphous silica and largely crystalline hafnia", "design": {"dopant": "Hg", "codopant": null, "share": 50, "cations": 4}, "added_cations_1e14_per_cm2": {"Hg": 3.63}, "method": "Learned potentials made this structure. NEP89 quenched the two films, and PET-MAD relaxed them, and then, with every mass set to 25 u, melted the middle of the stack at 5000 K, held it at 3200 K for 4.5 ps, cooled it to 1400 K in 9 ps and then to 100 K, and relaxed it. r²SCAN at 500 eV (PAW, Γ point, dipole correction) then relaxed it for up to 12 steps, towards 0.12 eV/Å. Atoms tagged 0 stayed where the potentials put them, and those tagged 2 moved as one body. The undoped stacks' and crystalline oxides' values were calculated beforehand in the DFT code, with the same PAW files. A threshold shift is the vacuum step of a blank, which is the same stack with a layer of HfO₂, less this stack's. The blank's layer has as many cations as this one. What HSE06 adds to the blank is taken from a blank with eight. No cell was tested for whether bonds still join the silica to the hafnia.", "check_against_measurements": "At this dose the method failed its check. With La, Al and Y, mean shifts from the blank were 0.165 V off, where predicting no shift gives 0.166, though the three came out in the measured order. From the stack with no layer, which wasn't the check's zero, they were 0.05 V off. The measured values were interpolated or scaled from other doses, and the other elements and quantities are unchecked at this one. No measured shift was compared for Hg.", "limits": "There is no silicon channel, gate metal or fixed charge, and the layer was put at the interface by hand. The potentials have no explicit long-range electrostatics. PET-MAD's energies favour large dipoles more than r²SCAN's do, so it probably exaggerates differences between layers. The slab's free faces can set its gap. The melt's height is fixed by an assumed volume for each oxide, which the added thickness mostly repeats.", "note": "This is one small glass. Its step scatters from glass to glass by 0.6 to 1.2 V, depending on the layer, so only the mean of many is a prediction. A state's shares are as the DFT code divides it among the atoms, and another division would give other shares.", "zero_of_the_shifts": "The blank only adds HfO₂ to HfO₂, which should shift nothing, yet its vacuum step lies 0.21 ± 0.05 V from that of the stack with no layer, for an unknown cause. So the zero of these shifts is unsure by about that much, and those from the blank were mostly more negative than the measured ones.", "threshold_shift_of_all_cells_V": {"mean": -0.625, "standard_error": 0.087, "cells": 96, "mean_from_the_stack_with_no_layer": -0.365}, "r2SCAN": {"vacuum_step_hafnia_less_silica_eV": -2.373, "slab_gap_eV": 0.748, "highest_filled_state_shares": {"O": 0.92, "Si": 0.07, "Hf": 0.0, "Hg": 0.01}, "lowest_empty_state_shares": {"O": 0.45, "Si": 0.02, "Hf": 0.05, "Hg": 0.49}, "threshold_shift_V": 0.944, "largest_force_left_eV_per_angstrom": 8.052, "dopants": {"Hg": {"effective_coordination_number": 2.24, "oxygen_bond_angstrom": 2.064, "share_of_its_oxygens_on_Si": 0.6, "share_of_its_oxygens_on_Hf": 0.4}}, "Si_O_Si_bridges": 44, "oxygens_on_one_Si": 8, "O_O_bonds": 0}, "structure_from_the_learned_potentials": {"cell_angstrom": [10.5, 10.5, 28.0], "elements": "O O O O O Si Si O O O O O O O Si O O Si O O O Si Si Si Si O O Si O O O Si O Si O O O O O O O Si O O O Si O Si O O Si Si O O Si O Si O O Si Si O O O Si O Si O O Si O Si O O O O Hf Hf O Hf Hf O O O O O O O O Hf O O Hf Hf O Hf O Hf Hf O O O Hf O Hf Hf O Hf O Hf O O O O Hf O Hf Hf O Hf O Hf O Hf O O O O O O O O O O O O O O O Hf Hf Hf O O O Hg Hg Hg O Hg O O", "tags": "00010000110000011110000101110100111110010010011010111110110100111001111021121221221111122221212221111121122211212212122211121112221211222121211211111111", "positions_angstrom": [[8.595, 2.858, 5.301], [7.49, 2.323, 7.611], [4.572, 2.184, 7.895], [4.513, 6.357, 12.203], [8.938, 7.068, 8.552], [7.246, 3.088, 6.202], [4.482, 1.883, 6.306], [7.182, 4.684, 6.484], [7.858, 3.076, 11.792], [5.068, 10.335, 9.173], [0.291, 10.341, 7.965], [3.583, 8.041, 5.849], [9.866, 8.601, 6.259], [5.073, 6.066, 6.413], [10.054, 2.414, 5.903], [9.898, 5.0, 11.628], [1.904, 5.433, 12.208], [4.69, 1.382, 9.34], [3.159, 0.726, 10.129], [5.875, 2.416, 5.622], [7.478, 7.368, 6.451], [3.532, 6.531, 6.453], [8.811, 2.454, 8.533], [4.408, 7.998, 12.063], [6.568, 6.095, 6.988], [8.84, 3.747, 9.474], [2.079, 8.845, 10.029], [4.209, 2.416, 13.335], [2.935, 6.519, 7.974], [3.381, 4.864, 9.993], [10.207, 0.818, 5.565], [3.209, 9.513, 6.436], [4.054, 3.879, 12.654], [0.838, 8.969, 10.989], [1.189, 2.392, 11.006], [3.113, 1.399, 12.695], [8.956, 1.133, 9.435], [2.65, 5.409, 5.639], [6.499, 6.269, 8.608], [5.503, 2.302, 10.331], [4.184, 0.282, 6.061], [2.167, 3.931, 6.18], [1.005, 5.78, 9.695], [8.343, 9.506, 8.078], [10.048, 2.59, 7.513], [7.675, 6.874, 9.68], [5.717, 1.919, 13.048], [9.527, 10.202, 8.975], [7.608, 5.57, 10.716], [0.786, 3.398, 5.477], [3.378, 5.344, 12.835], [2.085, 1.184, 11.426], [9.94, 9.361, 10.257], [4.391, 8.376, 10.491], [0.704, 5.934, 11.288], [2.064, 4.099, 7.815], [3.578, 9.486, 9.583], [2.722, 9.155, 18.475], [1.741, 9.798, 5.841], [8.616, 4.262, 10.983], [8.673, 8.107, 7.283], [3.147, 9.31, 8.039], [0.453, 7.523, 11.654], [5.747, 8.76, 12.61], [7.259, 9.09, 12.099], [3.262, 2.797, 5.776], [2.335, 5.307, 8.885], [7.466, 8.171, 10.674], [7.476, 0.247, 12.003], [7.287, 1.765, 12.672], [8.198, 8.548, 13.324], [0.245, 10.005, 6.375], [4.006, 2.732, 22.632], [0.111, 2.903, 19.076], [3.97, 2.498, 14.946], [1.564, 2.732, 22.693], [6.254, 0.796, 18.396], [2.714, 4.481, 22.267], [9.214, 7.981, 20.679], [0.996, 7.935, 18.247], [0.125, 6.23, 21.169], [9.255, 9.736, 22.629], [5.488, 6.263, 19.059], [6.224, 4.019, 16.541], [1.375, 7.56, 16.376], [6.705, 8.216, 17.066], [3.802, 4.625, 17.292], [9.254, 2.735, 22.631], [6.813, 2.733, 22.686], [2.713, 0.981, 22.266], [6.494, 0.983, 20.868], [9.208, 1.306, 16.541], [7.96, 4.482, 22.26], [2.303, 4.54, 18.756], [1.564, 9.729, 22.692], [0.127, 2.733, 21.163], [9.216, 0.989, 20.675], [9.789, 1.046, 18.44], [2.635, 0.687, 18.69], [8.012, 10.292, 18.585], [5.436, 9.565, 19.096], [1.175, 4.72, 17.172], [2.713, 7.98, 22.269], [2.96, 2.692, 18.583], [4.497, 2.745, 16.802], [5.375, 6.233, 21.159], [6.49, 4.483, 20.869], [7.96, 7.982, 22.261], [2.732, 6.584, 18.557], [7.932, 2.758, 15.927], [3.966, 0.983, 20.681], [8.085, 5.894, 18.445], [6.814, 6.234, 22.684], [4.007, 9.735, 22.638], [8.014, 8.103, 18.534], [3.965, 7.987, 20.682], [2.741, 6.121, 16.209], [7.963, 0.983, 22.258], [1.242, 0.982, 20.877], [0.129, 9.73, 21.162], [8.137, 3.119, 18.255], [9.694, 4.578, 18.019], [0.257, 6.133, 19.107], [5.376, 2.733, 21.16], [5.63, 2.726, 19.016], [1.216, 10.324, 11.862], [4.25, 0.8, 17.557], [1.24, 4.484, 20.881], [1.566, 6.23, 22.699], [4.009, 6.233, 22.635], [0.189, 9.78, 19.146], [6.814, 9.734, 22.687], [4.17, 7.458, 16.445], [9.568, 8.1, 17.525], [9.211, 4.489, 20.676], [3.962, 4.487, 20.679], [9.255, 6.232, 22.64], [9.115, 4.33, 16.161], [1.242, 7.977, 20.88], [4.376, 7.888, 18.303], [5.375, 9.734, 21.163], [6.558, 4.564, 18.411], [6.372, 1.516, 16.581], [6.491, 7.984, 20.87], [3.127, 8.378, 12.911], [5.386, 4.439, 10.223], [1.969, 9.437, 14.193], [7.368, 8.348, 15.155], [8.054, 1.985, 14.084], [0.193, 0.273, 15.351], [3.151, 5.594, 14.405], [1.112, 0.958, 17.552]]}, "structure_after_r2SCAN": {"cell_angstrom": [10.5, 10.5, 28.0], "elements": "O O O O O Si Si O O O O O O O Si O O Si O O O Si Si Si Si O O Si O O O Si O Si O O O O O O O Si O O O Si O Si O O Si Si O O Si O Si O O Si Si O O O Si O Si O O Si O Si O O O O Hf Hf O Hf Hf O O O O O O O O Hf O O Hf Hf O Hf O Hf Hf O O O Hf O Hf Hf O Hf O Hf O O O O Hf O Hf Hf O Hf O Hf O Hf O O O O O O O O O O O O O O O Hf Hf Hf O O O Hg Hg Hg O Hg O O", "tags": "00010000110000011110000101110100111110010010011010111110110100111001111021121221221111122221212221111121122211212212122211121112221211222121211211111111", "positions_angstrom": [[8.595, 2.858, 5.301], [7.49, 2.323, 7.611], [4.572, 2.184, 7.895], [4.677, 6.227, 11.995], [8.938, 7.068, 8.552], [7.246, 3.088, 6.202], [4.482, 1.883, 6.306], [7.182, 4.684, 6.484], [7.931, 3.079, 11.687], [5.158, 10.234, 9.08], [0.291, 10.341, 7.965], [3.583, 8.041, 5.849], [9.866, 8.601, 6.259], [5.073, 6.066, 6.413], [10.054, 2.414, 5.903], [9.991, 4.926, 11.653], [1.963, 5.542, 12.276], [4.861, 1.277, 9.263], [3.379, 0.68, 10.221], [5.875, 2.416, 5.622], [7.478, 7.368, 6.451], [3.532, 6.531, 6.453], [8.811, 2.454, 8.533], [4.574, 7.85, 11.852], [6.568, 6.095, 6.988], [8.877, 3.794, 9.412], [2.104, 9.03, 10.135], [4.432, 2.282, 13.19], [2.935, 6.519, 7.974], [3.433, 4.979, 10.02], [10.207, 0.818, 5.565], [3.209, 9.513, 6.436], [4.067, 3.574, 12.235], [0.847, 8.986, 11.081], [1.396, 2.33, 11.208], [3.285, 1.147, 12.831], [8.968, 1.142, 9.441], [2.65, 5.409, 5.639], [6.499, 6.269, 8.608], [5.837, 2.186, 10.138], [4.184, 0.282, 6.061], [2.167, 3.931, 6.18], [1.041, 5.775, 9.732], [8.343, 9.506, 8.078], [10.048, 2.59, 7.513], [7.695, 6.827, 9.63], [5.936, 1.83, 12.913], [9.527, 10.202, 8.975], [7.747, 5.626, 10.728], [0.786, 3.398, 5.477], [3.559, 5.114, 12.439], [2.251, 1.087, 11.486], [9.988, 9.433, 10.311], [4.434, 8.225, 10.305], [0.731, 5.925, 11.314], [2.064, 4.099, 7.815], [3.631, 9.454, 9.551], [3.539, 8.658, 18.035], [1.741, 9.798, 5.841], [8.685, 4.292, 10.93], [8.673, 8.107, 7.283], [3.147, 9.31, 8.039], [0.469, 7.513, 11.677], [5.852, 8.626, 12.486], [7.331, 9.037, 11.892], [3.262, 2.797, 5.776], [2.335, 5.307, 8.885], [7.458, 8.179, 10.494], [7.484, 0.155, 11.688], [7.466, 1.655, 12.389], [8.381, 8.529, 13.038], [0.245, 10.005, 6.375], [4.82, 2.242, 22.2], [0.972, 2.278, 18.603], [4.316, 2.459, 14.802], [2.378, 2.241, 22.261], [7.014, 0.303, 18.01], [3.527, 3.99, 21.835], [10.028, 7.49, 20.246], [1.794, 7.477, 17.972], [0.939, 5.74, 20.736], [10.068, 9.245, 22.197], [6.325, 5.791, 18.642], [7.021, 3.544, 16.183], [2.075, 7.008, 16.036], [7.339, 7.664, 16.8], [4.72, 4.161, 17.116], [10.068, 2.245, 22.199], [7.626, 2.242, 22.254], [3.526, 0.49, 21.834], [7.307, 0.493, 20.436], [10.036, 0.818, 15.901], [8.773, 3.992, 21.828], [3.136, 4.013, 18.494], [2.378, 9.239, 22.26], [0.941, 2.242, 20.731], [10.03, 0.498, 20.243], [10.486, 0.56, 17.835], [3.24, 0.165, 18.144], [8.806, 9.832, 18.1], [6.245, 9.071, 18.691], [2.041, 4.185, 16.857], [3.527, 7.489, 21.837], [3.699, 2.149, 18.144], [5.262, 2.244, 16.517], [6.189, 5.743, 20.726], [7.303, 3.993, 20.437], [8.774, 7.491, 21.829], [3.532, 6.097, 18.178], [8.678, 2.3, 15.522], [4.78, 0.493, 20.249], [8.914, 5.375, 18.037], [7.627, 5.743, 22.252], [4.82, 9.245, 22.206], [8.757, 7.544, 18.178], [4.778, 7.496, 20.25], [3.569, 5.449, 15.973], [8.776, 0.493, 21.826], [2.055, 0.491, 20.445], [0.942, 9.24, 20.73], [8.993, 2.517, 17.839], [10.516, 4.039, 17.598], [1.056, 5.651, 18.697], [6.189, 2.242, 20.728], [6.409, 2.249, 18.592], [1.296, 10.262, 12.117], [4.988, 0.28, 17.169], [2.053, 3.993, 20.449], [2.38, 5.74, 22.267], [4.823, 5.743, 22.203], [1.157, 9.471, 18.667], [7.628, 9.243, 22.254], [4.871, 6.953, 16.019], [10.36, 7.676, 17.274], [10.025, 3.998, 20.244], [4.776, 3.996, 20.247], [10.068, 5.742, 22.208], [9.932, 3.845, 15.776], [2.055, 7.486, 20.448], [5.205, 7.42, 17.879], [6.189, 9.243, 20.731], [7.347, 4.087, 18.033], [7.109, 1.042, 16.201], [7.305, 7.493, 20.438], [3.238, 8.357, 12.614], [5.287, 4.177, 9.818], [2.73, 8.019, 14.273], [7.774, 8.112, 14.874], [8.434, 1.656, 13.69], [1.438, 0.459, 14.516], [3.655, 5.192, 14.121], [1.923, 0.376, 16.67]]}, "run_times": ["melt and quench of 2 cells with the learned potential PET-MAD, 64 runs (152 atoms): 1,968 to 5,319 s each on 4 vCPUs (AMD EPYC, Intel Xeon).", "r²SCAN relaxation, 122 runs (152 atoms): 125 to 1,780 s each on 16 vCPUs (AMD EPYC, Intel Xeon).", "HSE06 single point, 4 runs (152 atoms): 335 to 426 s each on 16 vCPUs (AMD EPYC)."]}